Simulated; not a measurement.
{"formula": "KNb4O6", "space_group": "P4/mmm", "property": "optical response and colour of a metal", "method": {"name": "r²SCAN", "program": "dft", "known_error": "In our tests on 21 metals, its reflectance near 633 nm missed the measured one by 4 percentage points in the median, but by 19 to 28 in copper, TiN and AuAl₂, and in an earlier test by 38 in VN."}, "notes": ["The spectrum is that of independent particles, without local fields or spin–orbit coupling. The free electrons' damping isn't calculated, but taken as 0.1 eV. The transitions between bands are smeared by 0.1 eV, and their lifetimes, which would smooth peaks and dips, are left out.", "A reflectance is a flat surface's at normal incidence, and the colour is that of its mirror reflection in daylight. They and ε are means over polarisations. The film is free-standing and has that mean ε, and the sunlight is AM1.5G. The sphere is far smaller than the wavelength, and a value for a range is a mean over photon energy. The dip is the lowest clear local minimum from 390 to 750 nm, and its place is only rough.", "Correlation, which makes the electrons of a narrow d band heavier, is left out, so the real plasma energies are probably lower.", "The lowest plasmon is taken as the first energy at which ε₁ rises through zero with an ε₂ under 2, or under 5 if that zero is sharp. The strongest peak of energy loss can lie far higher. Over 8 eV ε₁ often grazes zero, so the plasmon can be many eV wide, and another zero could have counted. Its energy hasn't been tested against measurement."], "values": {"unscreened_plasma_energy_of_free_electrons_eV": 3.48, "polarisation_of_plasmon_and_onset": "none, as they are those of the mean ε", "lowest_plasmon_eV": 12.62, "interband_onset_eV": null, "reflectance_percent": {"450 nm": 39, "550 nm": 41, "633 nm": 42, "650 nm": 41}, "permittivity_at_633_nm": {"ε1": 5.9, "ε2": 13}, "dip_in_reflectance": {"wavelength_nm": 510, "reflectance_percent": 36}, "interband_ε2": {"0.5 eV": 4.2, "0.75 eV": 5.2, "1 eV": 7.3, "1.25 eV": 8.0, "1.5 eV": 9.3, "2 eV": 13, "3 eV": 11, "5 eV": 7.8}, "colour_CIELAB": {"L*": 69, "a*": 3, "b*": 1, "C*": 3}, "sunlight_absorbed_by_an_opaque_piece_percent": 59, "daylight_through_a_10_nm_film_percent": 37, "width_of_hyperbolic_range_eV": 0.0, "absorption_of_a_small_sphere_in_water_um2_per_um3": {"400 to 700 nm": 18, "700 to 1350 nm": 7.3}, "mean_interband_ε2_from_800_to_2500_nm": 6.8}, "structure": {"cell": {"a": 4.148, "c": 8.25}, "sites": [["K", "1a", 0, 0, 0], ["Nb", "2e", 0, 0.5, 0.5], ["Nb", "2h", 0.5, 0.5, 0.2415], ["O", "1b", 0, 0, 0.5], ["O", "1c", 0.5, 0.5, 0], ["O", "4i", 0, 0.5, 0.2449]], "relaxed_in": "r²SCAN", "starting_structure": "a measured one from the Crystallography Open Database"}, "ground_state": {"method": "r²SCAN", "program": "dft", "energy_above_hull_meV_per_atom": 0, "magnetic_order": "none"}, "notes_on_the_results": {"notes": ["The free electrons' plasma energy is 3.48 eV (3.4 across c and 3.5 along c). The mean ε₁ first rises through zero at 0.89 eV, but with an ε₂ of 8.4 that is too damped to count as a plasmon. The lowest zero that is sharp, or has little loss, is the plasmon at 12.62 eV. By axis, the lowest plasmons are: 3.62 eV (a zero at 0.92 eV is too damped) across c and none under 8 eV (a zero at 0.77 eV is too damped) along c.", "Up to 8 eV, the mean ε₂ of the transitions between bands has local peaks of 13 at 2.0 eV and 8.1 at 5.1 eV. It is already over 1 at 0.3 eV, the lowest energy that is looked at, so no onset is given. A clear window, in which it stays under 1 just above the plasmon, is looked for only where the plasmon lies under 5 eV.", "At 633 nm, depending on the polarisation, it reflects 43% across c and 39% along c, a contrast of 4 points.", "Between 0.5 and 5 eV, a small sphere of it in water absorbs with its most prominent peak at 3.42 eV, where its cross-section for each volume is 59 μm² per μm³ and ε is −1.7 + 4.1i for the polarisation that absorbs most. The sphere's plasmon needs ε₁ near −3.5 and a small ε₂.", "From 6.01 eV to 6.95 eV, ε₁ is negative for one polarisation and positive for another, and that is the widest of several such stretches. But to count as hyperbolic it has to be larger in size than ε₂ in both, and no such range is 0.05 eV wide. Within that stretch it comes nearest at 6.39 eV, where ε is 0.66 + 4.3i across c and −0.70 + 4.5i along c."]}, "run_times": {"this_property": ["r²SCAN single point with independent-particle optics (11 atoms, 432 k-points, 66 empty bands): 43 min on 4 vCPUs (AMD EPYC)."]}}